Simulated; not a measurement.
{"material": "Pm-3n V₃Ge(111) on P6₃/mmc Hf₃Al₃C₅(0001)", "family": "joints between two conductors", "design": {"substrate": "Hf3Al3C5", "film": "V3Ge", "fit": 1}, "method": "One abrupt interface between two stoichiometric slabs in vacuum, at 0 K, with the film strained to the substrate. Indices are on the axes of each space group's standard setting. Each crystal was relaxed beforehand in r²SCAN+rVV10 in VASP. The learned potential PET-MAD ranked its faces and endings, and with D3 chose the arrangement, and but for magnetic metals and some other magnets set the film's thinning and inner displacements and each slab's far face, which DFT holds as they are. r²SCAN+rVV10 in our DFT code (PAW, 480 eV, dipole correction) relaxed up to 6 Å on each side of the interface, and the same atoms of each slab alone, for up to three pairs of endings. The values are those of the pair with the highest work of separation less the cost of its two cuts, which is the potential's less what the bare slabs gain in DFT.", "check_against_measurements": {"summary": "The works were compared with published values for 30 pairs. The 6 pairs of solid elements, whose values rest on estimated surface energies, were 0.27 J/m² off (root mean square), but the 24 of a metal on a carbide, nitride or boride, mostly measured as liquid drops and then raised by 28% (the median by which the solid metals' calculated surface energies exceed their liquids' measured surface tensions), were 1.3 J/m² too high on average, and their differences hardly beat predicting none (1.15 against 1.26 J/m²). The work functions of 41 faces, nearly all of elements, were 0.31 eV off, and 0.11 eV too low on average. Works between other compounds, and the distance, are unchecked. About a fifth of the library was added after this comparison: most of its magnets, ordered alloys and semimetals, every crystal of over 24 atoms, and those with Pr, Nd or a noble gas.", "properties": {"work of separation": {"bar": "missed, with an error in a change of 1.18 J/m², against a bar of 0.45 and 1.44 for predicting no change", "least_change_taken_as_resolved": "1.45 J/m²"}, "contact potential": {"bar": "missed, with an error in a change of 0.41 eV, against a bar of 0.30 and 0.82 for predicting no change", "least_change_taken_as_resolved": "0.45 eV"}}}, "warnings": ["V₃Ge is taken to have no magnetic order, and so has no spin here, whether or not r²SCAN would give it a moment.", "Nothing tests how far the two crystals would react in time, or whether this interface could be grown. Other faces, endings or oxygen contents can give very different values."], "caution": "Some of these results are doubtful; see the notes after them.", "substrate": {"formula": "Hf3Al3C5", "space_group": "P6_3/mmc", "lattice_lengths_A": [3.312, 3.312, 27.327], "face": "(0001)", "cells_in_the_ending": 1, "outer_planes_before_relaxing": "Al, C at 0.7 Å, Hf at 2.2 Å", "on_the_relaxed_bare_face": "each element's outermost atom lies at a depth of 0.0 Å for Al, 0.6 Å for C and 2.2 Å for Hf", "bare_work_function_eV": 3.28}, "film": {"formula": "V3Ge", "space_group": "Pm-3n", "lattice_lengths_A": [4.73, 4.73, 4.73], "face": "(111)", "cells_in_the_ending": 1, "outer_planes_before_relaxing": "V₃, Ge at 0.7 Å, V₃ at 1.4 Å, Ge at 2.0 Å", "on_the_relaxed_bare_face": "each element's outermost atom lies at a depth of 0.0 Å for V and 0.6 Å for Ge", "note": "The lattice lengths are the unstrained crystal's, and the bare levels the strained film's.", "bare_work_function_eV": 3.92}, "fit": "1 cell of V₃Ge(111) on 4 of Hf₃Al₃C₅(0001), with [01-1] along [11-20], in 38.0 Å² and 80 atoms; the film is strained by −1.0% and −1.0% in the plane and +1.0% along its normal", "values": {"work_of_separation_J_per_m2": 3.91, "shortest_distance_across_A": 2.31, "contact_potential_eV": 0.64}, "standard_errors": {}, "definitions": {"work_of_separation_J_per_m2": "The energy to part the interface into two relaxed slabs, with the film still strained.", "shortest_distance_across_A": "The shortest distance between an atom of the substrate and one of the film.", "contact_potential_eV": "The film's work function less the substrate's, on the bare faces that join."}, "search": ["the learned potential PET-MAD, with D3's dispersion, relaxed 64 placings of 4 pairs of endings, and has a work of separation of 4.09 J/m² for this one", "Hf₃Al₃C₅ ends, before relaxing and in one cell of its face, in Al, C at 0.7 Å, Hf at 2.2 Å", "V₃Ge ends, before relaxing and in one cell of its face, in V₃, Ge at 0.7 Å, V₃ at 1.4 Å, Ge at 2.0 Å"], "other_endings": ["in the same DFT with Hf₃Al₃C₅ ending in AlC, Al at 2.0 Å, C at 2.7 Å, which ranks 0.78 J/m² behind: contact potential −0.38 eV and work of separation 3.18 J/m², with a bare work function of 4.30 eV for Hf₃Al₃C₅ and V–C nearest across (its joined cell's furthest atom, of Al, moved 0.57 Å)", "in the same DFT with V₃Ge ending in Ge, V₃ at 0.7 Å, Ge at 1.4 Å, V₃ at 2.0 Å, which ranks 0.93 J/m² behind: contact potential +0.86 eV and work of separation 3.00 J/m², with a bare work function of 4.14 eV for V₃Ge and Ge–C nearest across (its joined cell's furthest atom, of Ge, moved 0.37 Å)"], "bonding": "shortest distance across 2.31 Å (V–C, the film's atom first); contacts within 1.17 times their covalent radii and 0.7 Å of both atoms' shortest: V–C 7.9 per nm² at 2.31 Å, V–Al 31.6 per nm² at 2.50–2.81 Å", "structure": {"cell_A": [[6.625, 0.0, 0.0], [-3.312, 5.737, 0.0], [0.0, 0.0, 38.4]], "symbols": "Al C Al C Hf C Hf C Hf C Al Al C Al C Hf C Hf C Hf C Al Al C Al C Hf C Hf C Hf C Al Al C Al C Hf C Hf C Hf C Al Ge V V V Ge V V V Ge V V V Ge V V V Ge V V V Ge V V V Ge V V V Ge V V V Ge V V V", "substrate_atoms": 44, "positions_from_the_learned_potential_A": [[3.31, 5.73, 6.67], [1.65, 0.95, 6.89], [1.66, 0.96, 8.85], [0.0, 0.0, 9.76], [-0.0, 1.91, 11.15], [1.66, 0.96, 12.44], [-3.3, 5.73, 13.78], [-0.0, 1.91, 15.14], [1.73, 0.98, 16.35], [3.14, 5.68, 18.0], [-0.0, 1.91, 18.32], [4.97, 2.87, 6.67], [-0.0, 3.82, 6.89], [0.0, 3.83, 8.85], [-1.66, 2.87, 9.76], [-1.66, 4.78, 11.15], [0.0, 3.82, 12.44], [4.96, 2.87, 13.78], [-1.67, 4.78, 15.14], [-0.06, 3.88, 16.34], [-1.62, 3.05, 17.99], [-1.64, 5.09, 18.76], [-0.0, 5.73, 6.67], [4.97, 0.95, 6.89], [4.97, 0.96, 8.85], [3.31, 0.0, 9.76], [3.31, 1.91, 11.15], [4.97, 0.96, 12.44], [0.0, 5.74, 13.74], [3.32, 1.92, 15.14], [4.95, 0.88, 16.35], [3.31, 0.0, 17.71], [3.58, 1.75, 18.76], [1.65, 2.87, 6.67], [3.31, 3.82, 6.89], [3.31, 3.83, 8.85], [1.66, 2.87, 9.76], [1.66, 4.78, 11.15], [3.31, 3.82, 12.44], [1.66, 2.88, 13.78], [1.66, 4.76, 15.14], [3.31, 3.83, 16.54], [1.79, 2.75, 18.0], [1.38, 4.64, 18.76], [0.01, 5.72, 31.73], [-1.69, 3.74, 31.05], [2.58, 5.25, 31.05], [2.46, 2.46, 31.05], [0.01, 1.9, 30.36], [-1.66, 5.63, 29.79], [0.93, 4.33, 29.79], [4.07, 1.48, 29.79], [3.32, 3.82, 29.0], [1.68, 1.89, 28.38], [-0.82, 3.36, 28.38], [5.79, 0.46, 28.38], [0.01, 5.73, 27.71], [1.66, 3.82, 27.01], [4.15, 2.38, 27.01], [-2.47, 5.26, 27.01], [0.01, 1.91, 26.35], [1.66, 5.73, 25.66], [2.5, 1.42, 25.66], [-0.81, 4.3, 25.66], [3.32, 3.82, 24.97], [4.97, 1.89, 24.29], [0.85, 0.47, 24.29], [0.83, 3.36, 24.29], [0.01, 5.73, 23.59], [-1.63, 3.84, 22.94], [2.47, 5.26, 22.94], [2.5, 2.37, 22.94], [0.01, 1.9, 22.31], [1.72, 0.05, 21.46], [0.75, 4.32, 21.46], [4.17, 1.35, 21.46], [3.31, 3.82, 21.05], [1.52, 2.27, 20.25], [-1.07, 3.04, 20.26], [6.19, 0.41, 20.25]], "relaxed_positions_A": [[3.31, 5.73, 6.67], [1.65, 0.95, 6.89], [1.66, 0.96, 8.85], [0.0, 0.0, 9.76], [-0.0, 1.91, 11.15], [1.66, 0.96, 12.44], [-3.3, 5.73, 13.78], [0.0, 1.91, 15.15], [1.73, 0.98, 16.34], [3.15, 5.68, 18.03], [0.0, 1.91, 18.35], [4.97, 2.87, 6.67], [-0.0, 3.82, 6.89], [0.0, 3.83, 8.85], [-1.66, 2.87, 9.76], [-1.66, 4.78, 11.15], [0.0, 3.82, 12.44], [4.96, 2.86, 13.78], [-1.67, 4.78, 15.15], [-0.06, 3.88, 16.34], [-1.61, 3.04, 18.03], [-1.62, 5.06, 18.78], [-0.0, 5.73, 6.67], [4.97, 0.95, 6.89], [4.97, 0.96, 8.85], [3.31, 0.0, 9.76], [3.31, 1.91, 11.15], [4.97, 0.96, 12.44], [0.0, 5.74, 13.74], [3.32, 1.92, 15.15], [4.95, 0.88, 16.34], [3.32, -0.0, 17.72], [3.55, 1.74, 18.78], [1.65, 2.87, 6.67], [3.31, 3.82, 6.89], [3.31, 3.83, 8.85], [1.66, 2.87, 9.76], [1.66, 4.78, 11.15], [3.31, 3.82, 12.44], [1.66, 2.88, 13.78], [1.67, 4.77, 15.15], [3.31, 3.83, 16.49], [1.79, 2.75, 18.03], [1.4, 4.66, 18.78], [0.0, 5.72, 31.8], [-1.7, 3.74, 31.12], [2.58, 5.25, 31.12], [2.45, 2.45, 31.12], [0.0, 1.9, 30.43], [-1.66, 5.63, 29.86], [0.92, 4.33, 29.86], [4.07, 1.48, 29.86], [3.32, 3.81, 29.07], [1.68, 1.89, 28.45], [-0.82, 3.36, 28.45], [5.78, 0.46, 28.45], [0.0, 5.73, 27.78], [1.65, 3.82, 27.08], [4.15, 2.37, 27.08], [-2.47, 5.25, 27.08], [0.01, 1.9, 26.42], [1.65, 5.73, 25.73], [2.49, 1.42, 25.73], [-0.82, 4.3, 25.73], [3.32, 3.82, 25.04], [4.96, 1.89, 24.34], [0.85, 0.46, 24.34], [0.83, 3.36, 24.34], [0.0, 5.73, 23.65], [-1.63, 3.84, 23.03], [2.46, 5.26, 23.03], [2.5, 2.35, 23.02], [0.01, 1.91, 22.34], [1.7, 0.03, 21.49], [0.78, 4.32, 21.49], [4.16, 1.37, 21.5], [3.32, 3.82, 21.17], [1.53, 2.32, 20.29], [-1.11, 3.03, 20.29], [6.22, 0.38, 20.29]], "largest_force_eV_per_A": 0.054}, "notes_on_the_results": {"warnings": ["Hf₃Al₃C₅ has few states at its Fermi level, which its faces, strain or doping can therefore move, and it's calculated without spin–orbit coupling."]}, "run_times": ["structure search with the learned potential PET-MAD and D3 (80 atoms): 182 s on 16 vCPUs (Intel Xeon).", "r²SCAN+rVV10 relaxation of a slab in our DFT code, 7 runs (36 to 80 atoms): 61 to 403 s each on 16 vCPUs (AMD EPYC, Intel Xeon).", "r²SCAN+rVV10 single point of a slab in our DFT code, 3 runs (80 atoms): 167 to 239 s each on 60 vCPUs (AMD EPYC, Intel Xeon).", "r²SCAN+rVV10 single point of a slab in our DFT code, 4 runs (36 to 44 atoms): 124 to 135 s each on 16 vCPUs (AMD EPYC, Intel Xeon)."]}